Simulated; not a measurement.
{"formula": "Sr4Zr4O11", "space_group": "Pm", "property": "electronic permittivity and Born charges", "method": {"name": "HSE06 perturbation theory, with the ions held, on the structure from r²SCAN", "program": "dft", "known_error": "In our tests of HSE06 on 19 crystals without moments, the electronic permittivity was typically 2% from the measured one, and at worst 35% too low."}, "notes": ["The structure's stability wasn't tested in HSE06."], "caution": "Some of these results are doubtful; see the notes after them.", "values": {"electronic_permittivity": null, "refractive_index": null, "principal_refractive_indices": null, "birefringence": null, "reflectance_below_the_gap": null, "electronic_polarisability_Å3_per_formula_unit": null, "electronic_permittivity_tensor": null, "born_charges_e": null}, "structure": {"cell": {"a": 5.8, "b": 8.219, "c": 5.841, "beta": 90.09}, "sites": [["Sr", "1a", 0, 0, 0], ["Sr", "1a", 0.4911, 0, 0.5046], ["Sr", "1b", 0.4974, 0.5, 0.4575], ["Sr", "1b", 0.9775, 0.5, 0.942], ["Zr", "2c", 0.4949, 0.2492, 0.9752], ["Zr", "2c", 0.9938, 0.2507, 0.4728], ["O", "1a", 0.5713, 0, 0.9492], ["O", "1a", 0.9277, 0, 0.4508], ["O", "1b", 0.0622, 0.5, 0.492], ["O", "2c", 0.2116, 0.2134, 0.7583], ["O", "2c", 0.2835, 0.2164, 0.2567], ["O", "2c", 0.7112, 0.2834, 0.6877], ["O", "2c", 0.7797, 0.2866, 0.1867]], "relaxed_in": "r²SCAN", "starting_structure": "a calculated one from the Open Quantum Materials Database"}, "ground_state": {"method": "r²SCAN", "program": "dft", "energy_above_hull_meV_per_atom": 57, "magnetic_order": "none"}, "notes_on_the_results": {"notes": ["The numbers that follow are only as calculated, and are too unsure to count as results. The response to a field didn't converge with the k-points of our usual mesh, and no finer one was run.", "Electronic permittivity ε∞, with the ions held: 5.23 along b, and from 5.10 to 5.26 in the plane of a and c, with a mean of 5.20. Well below the gap and above the vibrations, the mean gives a refractive index of 2.280, and the birefringence is 0.034.", "Born charges in e, as means over directions, with their range over an element's sites: Sr +2.36 to +2.53, Zr +5.17 to +6.17, O −3.69 to −2.82.", "Where the gap without exact exchange is narrow or closed, as it is here, HSE06's electronic permittivity can be far off.", "The remaining notes are on the crystal's structure and ground state.", "In r²SCAN, a gap as narrow as this crystal's is often half the real one, or less."]}, "run_times": {"this_property": ["HSE06 single point (19 atoms, 36 k-points): 31 s on 16 vCPUs (AMD EPYC).", "HSE06 DFPT permittivity and Born charges with their ground state (19 atoms, 36 k-points): 22 min on 32 vCPUs (AMD EPYC).", "Together these used 12 vCPU-hours."]}}